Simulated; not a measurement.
{"formula": "C8H14N4O4S2Zn", "space_group": "C2/c", "property": "band gap under pressure", "method": {"name": "r²SCAN+rVV10, from cells of slightly less and more volume with the shape and atoms relaxed, at 0 K", "program": "dft", "known_error": "In our tests of r²SCAN on nine mostly stiff crystals without moments, the gap's dE/d ln V was on average 1.0 eV from the measured one and its dE/dP 7 meV per GPa, though a soft crystal's error per GPa can be many times that."}, "notes": ["Its molecules, chains or layers are only weakly bound to one another, so the modulus, and any slope per GPa, is rough.", "The remaining notes are on the crystal's structure and ground state.", "The gap in r²SCAN+rVV10 is typically 20 to 30% too narrow, by our tests."], "caution": "Some of these results are doubtful; see the notes after them.", "structure": {"cell": {"a": 14.661, "b": 8.935, "c": 11.747, "beta": 113.98}, "sites": [["Zn", "4e", 0, 0.0358, 0.25], ["C", "8f", 0.0315, 0.2736, 0.4659], ["C", "8f", 0.1087, 0.3913, 0.6716], ["C", "8f", 0.1843, 0.0719, 0.9115], ["C", "8f", 0.2396, 0.32, 0.01], ["O", "8f", 0.0957, 0.1212, 0.8473], ["O", "8f", 0.209, 0.0611, 0.4105], ["N", "8f", 0.0334, 0.3002, 0.578], ["N", "8f", 0.1004, 0.3331, 0.4333], ["H", "8f", 0.016, 0.2414, 0.8981], ["H", "8f", 0.0849, 0.4113, 0.7467], ["H", "8f", 0.1011, 0.2972, 0.3517], ["H", "8f", 0.1165, 0.4988, 0.6322], ["H", "8f", 0.1677, 0.3717, 0.4983], ["H", "8f", 0.1815, 0.3358, 0.7099], ["H", "8f", 0.1639, 0.3623, 0.9663], ["S", "8f", 0.0684, 0.1712, 0.1376]], "relaxed_in": "r²SCAN+rVV10", "starting_structure": "a measured one from the Crystallography Open Database"}, "values": {"gap_slope_with_pressure_meV_per_GPa": -36.7, "gap_slope_with_log_volume_eV": 0.48, "least_direct_gap_slope_with_log_volume_eV": 0.34, "hydrostatic_bulk_modulus_GPa": 13.1}, "ground_state": {"method": "r²SCAN+rVV10", "program": "dft", "energy_above_hull_meV_per_atom": 155, "band_gap_eV": 2.82, "magnetic_order": "none"}, "notes_on_the_results": {"notes": ["With 2% less and more volume (steps of 0.02 in ln V), and the shape and atoms relaxed, the pressure changes by +0.29 and −0.24 GPa, which is a bulk modulus of 13.1 GPa. Each 1% of volume changes a by 0.38%, b by 0.11% and c by 0.71%, and the angles too.", "The r²SCAN+rVV10 gap changes by −9 meV when squeezed and by +11 meV when stretched, so dE/d ln V is 0.48 eV and dE/dP is −36.7 meV per GPa.", "The least direct gap changes by −6 meV when squeezed and by +8 meV when stretched, so its dE/d ln V is 0.34 eV and its dE/dP is −25.9 meV per GPa.", "A slope of under 1 eV in the volume is within the method's error, so even its sign is unsure.", "The remaining notes are on the crystal's structure and ground state.", "Its volume ends 7% smaller than in the measured structure from which it began. The calculation leaves out thermal and zero-point expansion."]}, "run_times": {"this_property": ["r²SCAN+rVV10 relaxation in a fixed cell, 7 runs (66 atoms, 60 k-points): from 18 s (1 step) to 86 s (11 steps) on 16 vCPUs (AMD EPYC), summing to 6.6 min.", "r²SCAN+rVV10 single point with band energies, 3 runs (66 atoms, bands at 33 k-points): from 18 s (18 k-points) to 20 s (15 k-points) on 16 vCPUs (AMD EPYC), summing to 57 s.", "Together these used 2.0 vCPU-hours."]}}